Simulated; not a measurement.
{"formula": "Zr4Co7Ga6", "space_group": "Im-3m", "property": "altermagnetism and spin splitting", "method": {"name": "r²SCAN", "program": "dft", "known_error": "Its classing of a given order agreed with a second analysis for all 137 antiferromagnets in our tests, so it is as sure as the calculated order and structure."}, "notes": ["The remaining notes are on the crystal's structure and ground state.", "r²SCAN puts the magnetic metals Cr, Fe and Co too low in energy beside many of their compounds, so one that has been made can seem unstable, most of all where that element is among its competing phases.", "A non-collinear magnetic order, of which none was calculated, may be lower.", "r²SCAN can give a metal moments that are too large, or that the real one lacks, and can choose the wrong order."], "caution": "The crystal's structure or ground state is in some doubt; see the notes after the results.", "structure": {"cell": {"a": 7.926}, "sites": [["Zr", "8c", 0.25, 0.25, 0.25], ["Co", "2a", 0, 0, 0], ["Co", "12d", 0.25, 0, 0.5], ["Ga", "12e", 0.3128, 0, 0]], "relaxed_in": "r²SCAN", "starting_structure": "a calculated one from the Alexandria database"}, "values": {"is_altermagnet": false, "largest_spin_moment_within_a_sphere_μB": 1.49}, "ground_state": {"method": "r²SCAN", "program": "dft", "energy_above_hull_meV_per_atom": 59, "magnetic_order": "antiferromagnetic"}, "notes_on_the_results": {"notes": ["In the calculated order, spins are opposed in 1/3 of the Co2–Co2 pairs at 2.80 Å and in none at 3.96 Å. An element's sites are numbered as they come in the structure. The real crystal's pattern can be another.", "It isn't an altermagnet, since a translation takes one spin's atoms to the other's, which makes the two spins' bands the same at every k-point. None of the orders that were searched is one.", "The remaining notes are on the crystal's structure and ground state.", "In its magnetic order, a distortion strains the crystal by up to 0.4% and shifts atoms by up to 0.02 Å, which is averaged out in the structure that is given."]}}